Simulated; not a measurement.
{"formula": "LiZr2(AsO4)3", "space_group": "R-3c", "property": "surface energy and band edges", "of": {"face": "(0 0 0 1)", "terminations": ["Li, with 3 O at 0.49 Å beneath it as cut", "3 O, with Zr at 0.09 Å beneath it as cut"]}, "method": {"name": "r²SCAN on a slab", "program": "dft"}, "notes": ["The cut breaks 8.2 Zr–O (2.04 Å) and 4.1 Li–O (2.33 Å) bonds per nm², for the two new faces together.", "The slab's two sides differ, so its energy and stress are their means, and any pair of numbers is in the order of the terminations.", "The slab is bare and stoichiometric. A learned potential (PET-OMat) chose its cut.", "The remaining notes are on the crystal's structure and ground state.", "A real form can lie above another if it is made at high pressure or temperature. DFT can also misrank two forms, as r²SCAN puts rutile above anatase, and hcp Co above bcc.", "The gap in r²SCAN is typically 20 to 30% too narrow, by our tests."], "caution": "Some of these results are doubtful; see the notes after them.", "values": {"mean_surface_energy_J_per_m2": null, "ionisation_energy_eV": null, "electron_affinity_eV": null}, "structure": {"cell": {"a": 9.205, "c": 22.167}, "sites": [["Li", "6b", 0, 0, 0], ["Zr", "12c", 0, 0, 0.1404], ["As", "18e", 0.2947, 0, 0.25], ["O", "36f", 0.0038, 0.1902, 0.3113], ["O", "36f", 0.0186, 0.1809, 0.9229]], "relaxed_in": "r²SCAN", "starting_structure": "a calculated one from the Materials Project", "slab": {"atoms": 108, "thickness_A": 22.2, "surface_cell": {"a": 9.21, "b": 9.21, "gamma": 120.0}}}, "ground_state": {"method": "r²SCAN", "program": "dft", "energy_above_hull_meV_per_atom": 16, "magnetic_order": "none"}, "notes_on_the_results": {"notes": ["As cut, the slab has an electric field inside, from a polar cut or from charge that passes between its sides, and it wasn't relaxed. Another termination of this face needn't have one. Such a field tilts a slab's levels, and makes its energy depend on its thickness. So its figures are unreliable, and none is given as a value.", "The remaining notes are on the crystal's structure and ground state.", "The crystal lies 16 meV per atom above another structure of this formula, one from the Materials Project in space group P2_1/c."], "on_the_method": {"known_error": "None applies, since it gives no value."}}, "run_times": {"this_property": ["The learned potential PET-OMat, first guess at the structure, which DFT may not use (36 atoms): 13 s on 4 vCPUs (Intel Xeon).", "The learned potential PET-OMat, screening and relaxations of candidate slabs, 6 runs: from 10 s (at most 128 atoms) to 14 min (at most 200 atoms, 6 faces) on 16 vCPUs, summing to 40 min.", "r²SCAN relaxation in a fixed cell, 5 runs (4 k-points, cell with vacuum): from 30 s (72 atoms, 7 steps) to 5.6 min (180 atoms, 11 steps) on 16 vCPUs, summing to 11 min.", "r²SCAN single point, 12 runs: from 11 s (72 atoms, 4 k-points, cell with vacuum) to 2.5 min (216 atoms, 4 k-points, cell with vacuum) on 16 vCPUs, summing to 12 min.", "r²SCAN single point, 3 runs (36 atoms, 36 k-points): 27 to 41 s each on 4 vCPUs (AMD EPYC), summing to 95 s.", "r²SCAN single point with band energies, 2 runs (bands at 12 k-points, cell with vacuum): 2.0 min (108 atoms, 9 k-points) and 3.0 min (180 atoms, 6 k-points) on 16 vCPUs (AMD EPYC).", "r²SCAN single point with band energies, 2 runs (36 atoms, bands at 1 k-point): 14 s (2×2×2 k-mesh) and 14 s (16 k-points) on 4 vCPUs (AMD EPYC).", "HSE06 single point, 3 runs: from 15 s (36 atoms, 2×2×2 k-mesh) to 2.0 min (108 atoms, 2 k-points, cell with vacuum) on 16 vCPUs (AMD EPYC), summing to 3.9 min.", "Together these used 19 vCPU-hours.", "These runs were for 4 cuts of its faces together."]}}